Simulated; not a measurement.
{"material": "amorphous SiO₂/largely crystalline HfO₂ with an oxide layer of Eu, at 3.6×10¹⁴ cations/cm²", "family": "thinner and thicker dipole layers between amorphous silica and largely crystalline hafnia", "design": {"dopant": "Eu", "codopant": null, "share": 50, "cations": 4}, "added_cations_1e14_per_cm2": {"Eu": 3.63}, "method": "Learned potentials made this structure. NEP89 quenched the two films, and PET-MAD relaxed them, and then, with every mass set to 25 u, melted the middle of the stack at 5000 K, held it at 3200 K for 4.5 ps, cooled it to 1400 K in 9 ps and then to 100 K, and relaxed it. r²SCAN in VASP at 420 eV (PAW, Γ point, dipole correction) then relaxed it for up to 12 steps, towards 0.12 eV/Å. Atoms tagged 0 stayed where the potentials put them, and those tagged 2 moved as one body. A threshold shift is the vacuum step of a blank, which is the same stack with a layer of HfO₂, less this stack's. The learned potential is poor for open 4f shells, so it melted Y in place of Eu, and only the DFT relaxation tells the two apart. There Eu is trivalent, with its 4f electrons held in the core, so their levels are left out of the gap. Our DFT code has no PAW file of Eu, Gd or Yb with 4f in the core, so VASP calculated these cells. The undoped ones are our DFT code's. The blank's layer has as many cations as this one. What HSE06 adds to the blank is taken from a blank with eight. No cell was tested for whether bonds still join the silica to the hafnia.", "check_against_measurements": "At this dose the method failed its check. With La, Al and Y, mean shifts from the blank were 0.165 V off, where predicting no shift gives 0.166, though the three came out in the measured order. From the stack with no layer, which wasn't the check's zero, they were 0.05 V off. The measured values were interpolated or scaled from other doses, and the other elements and quantities are unchecked at this one. No measured shift was compared for Eu.", "limits": "There is no silicon channel, gate metal or fixed charge, and the layer was put at the interface by hand. The potentials have no explicit long-range electrostatics. PET-MAD's energies favour large dipoles more than r²SCAN's do, so it probably exaggerates differences between layers. The slab's free faces can set its gap. The melt's height is fixed by an assumed volume for each oxide, which the added thickness mostly repeats.", "note": "This is one small glass. Its step scatters from glass to glass by 0.6 to 1.2 V, depending on the layer, so only the mean of many is a prediction. A state's shares are of its weight inside VASP's PAW spheres, and another division would give other shares.", "zero_of_the_shifts": "The blank only adds HfO₂ to HfO₂, which should shift nothing, yet its vacuum step lies 0.21 ± 0.05 V from that of the stack with no layer, for an unknown cause. So the zero of these shifts is unsure by about that much, and those from the blank were mostly more negative than the measured ones.", "threshold_shift_of_all_cells_V": {"mean": -0.26, "standard_error": 0.078, "cells": 127, "mean_from_the_stack_with_no_layer": -0.049}, "r2SCAN": {"vacuum_step_hafnia_less_silica_eV": -0.766, "slab_gap_eV": 4.479, "highest_filled_state_shares": {"Si": 0.0, "O": 0.85, "Hf": 0.14, "Eu": 0.01}, "lowest_empty_state_shares": {"Si": 0.0, "O": 0.15, "Hf": 0.85, "Eu": 0.0}, "threshold_shift_V": -1.054, "largest_force_left_eV_per_angstrom": 0.093, "dopants": {"Eu": {"effective_coordination_number": 4.56, "oxygen_bond_angstrom": 2.273, "share_of_its_oxygens_on_Si": 0.63, "share_of_its_oxygens_on_Hf": 0.58}}, "Si_O_Si_bridges": 42, "oxygens_on_one_Si": 12, "O_O_bonds": 0}, "structure_from_the_learned_potentials": {"cell_angstrom": [10.5, 10.5, 28.0], "elements": "Si Si Si O O O O O Si O O O O O O O O O Si O Si O O O Si O O O O O Si O Si O O Si Si O Si Si Si O O O Si O O O Si O O Si O Si Si O O O O O O O O Si O O O Si Si O Si Si Hf O O Hf Hf O Hf O O O O O O Hf O Hf O Hf Hf O O Hf Hf O O O O Hf O O Hf O O O O Hf Hf Hf O Hf O O O O O Hf O O O O O Hf O Hf Hf O Hf O O O Hf O Hf O O O O O Hf O O O O O O O Eu O O Eu Eu Eu", "tags": "1010001100100101101101001010101101011000111101100110110100011001010110001221222122211212222212121222111211211122111121211121212211112222212111211111111111", "positions_angstrom": [[5.623, 7.746, 11.484], [5.356, 6.507, 5.937], [5.507, 1.681, 9.264], [4.18, 5.397, 5.776], [1.628, 4.806, 5.704], [1.114, 8.47, 7.871], [0.861, 9.962, 12.892], [4.556, 2.482, 10.322], [8.049, 5.33, 6.148], [6.78, 2.412, 8.601], [0.075, 0.588, 15.019], [6.089, 2.103, 6.085], [2.906, 4.525, 8.0], [2.79, 2.571, 12.302], [0.042, 10.028, 6.072], [9.202, 3.369, 15.59], [4.229, 7.141, 12.162], [6.75, 5.894, 5.343], [2.827, 5.594, 9.251], [6.86, 6.903, 11.935], [1.043, 8.726, 6.278], [5.441, 7.987, 9.893], [2.514, 9.02, 5.719], [9.442, 9.755, 8.405], [0.68, 1.678, 9.565], [4.476, 9.098, 7.623], [2.22, 1.338, 9.867], [7.927, 3.803, 6.657], [9.699, 8.516, 14.875], [8.487, 1.21, 6.854], [0.197, 4.595, 10.389], [0.554, 3.248, 9.655], [0.017, 8.71, 9.028], [0.199, 4.35, 11.991], [3.513, 2.834, 6.063], [0.385, 9.606, 14.524], [9.171, 4.941, 15.198], [0.571, 7.324, 5.618], [4.574, 1.642, 6.436], [4.758, 7.742, 8.457], [3.265, 1.739, 11.008], [10.325, 1.023, 10.815], [6.114, 0.47, 10.19], [3.835, 0.244, 11.486], [0.358, 5.767, 6.057], [2.279, 5.649, 12.923], [5.691, 9.237, 12.23], [5.62, 6.753, 7.519], [9.351, 6.058, 8.583], [1.356, 5.671, 9.961], [9.232, 5.014, 9.81], [4.083, 9.208, 6.042], [3.729, 5.181, 10.578], [0.662, 5.588, 12.979], [9.804, 0.37, 7.276], [9.604, 7.438, 9.352], [4.896, 7.964, 5.318], [0.142, 5.61, 7.678], [4.504, 1.344, 8.041], [5.768, 1.372, 12.792], [10.486, 6.925, 12.486], [0.369, 1.413, 7.981], [4.37, 0.25, 5.618], [3.718, 5.541, 12.183], [9.456, 5.36, 5.322], [0.707, 9.19, 10.397], [3.315, 7.041, 8.623], [10.371, 10.03, 11.531], [5.495, 0.262, 11.675], [8.207, 6.273, 7.469], [3.06, 4.377, 6.377], [7.349, 2.369, 7.065], [4.481, 2.514, 13.89], [9.915, 5.314, 22.626], [6.418, 8.12, 22.682], [7.876, 10.3, 18.522], [1.168, 9.272, 22.251], [9.917, 0.064, 22.627], [8.166, 4.021, 22.255], [8.964, 9.471, 11.972], [1.167, 7.802, 20.86], [1.165, 5.277, 20.668], [2.915, 5.314, 22.622], [3.161, 9.379, 17.857], [8.486, 8.636, 17.686], [2.917, 1.438, 21.152], [1.765, 8.858, 14.991], [8.169, 9.271, 22.255], [6.414, 2.871, 22.683], [6.416, 1.435, 21.157], [1.166, 4.022, 22.25], [8.164, 2.55, 20.869], [3.286, 0.832, 14.188], [2.917, 6.688, 21.152], [8.169, 5.296, 18.432], [4.675, 0.027, 20.669], [6.179, 9.259, 18.478], [2.918, 8.124, 22.677], [4.672, 5.278, 20.67], [4.667, 4.021, 22.252], [1.234, 1.725, 17.143], [3.0, 6.57, 19.063], [1.289, 0.162, 18.508], [8.167, 7.801, 20.866], [2.953, 3.123, 15.279], [9.119, 5.861, 16.566], [8.166, 5.274, 20.672], [3.009, 7.875, 16.52], [9.956, 7.766, 16.867], [3.166, 2.568, 17.247], [4.669, 7.802, 20.864], [9.914, 1.435, 21.155], [4.295, 6.245, 16.67], [7.967, 5.621, 14.327], [6.649, 4.849, 16.99], [6.454, 6.255, 19.072], [8.166, 0.025, 20.672], [6.448, 2.637, 17.177], [6.416, 5.312, 22.629], [8.05, 3.308, 18.312], [4.255, 8.199, 15.004], [2.649, 4.254, 18.078], [1.165, 0.027, 20.668], [9.678, 2.404, 17.342], [9.92, 8.123, 22.678], [4.732, 10.499, 18.536], [4.67, 9.272, 22.253], [1.164, 2.55, 20.861], [1.206, 5.519, 18.527], [4.772, 1.247, 16.924], [6.381, 1.292, 19.04], [9.873, 6.578, 18.95], [6.418, 6.685, 21.156], [4.667, 2.552, 20.863], [9.916, 6.686, 21.154], [6.417, 0.062, 22.631], [2.918, 0.064, 22.621], [0.612, 9.23, 17.456], [2.915, 2.874, 22.676], [5.788, 3.175, 15.231], [4.666, 5.406, 18.461], [2.984, 1.281, 19.02], [9.917, 2.873, 22.68], [1.324, 6.702, 16.866], [0.144, 5.129, 14.452], [10.386, 4.047, 18.205], [4.638, 4.608, 13.161], [9.902, 0.966, 18.939], [5.79, 5.437, 15.114], [7.992, 1.135, 16.983], [4.887, 3.427, 18.182], [8.585, 7.607, 13.001], [3.338, 9.278, 13.475], [1.423, 2.038, 14.181]]}, "structure_after_r2SCAN": {"cell_angstrom": [10.5, 10.5, 28.0], "elements": "Si Si Si O O O O O Si O O O O O O O O O Si O Si O O O Si O O O O O Si O Si O O Si Si O Si Si Si O O O Si O O O Si O O Si O Si Si O O O O O O O O Si O O O Si Si O Si Si Hf O O Hf Hf O Hf O O O O O O Hf O Hf O Hf Hf O O Hf Hf O O O O Hf O O Hf O O O O Hf Hf Hf O Hf O O O O O Hf O O O O O Hf O Hf Hf O Hf O O O Hf O Hf O O O O O Hf O O O O O O O Eu O O Eu Eu Eu", "tags": "1010001100100101101101001010101101011000111101100110110100011001010110001221222122211212222212121222111211211122111121211121212211112222212111211111111111", "positions_angstrom": [[5.7, 7.788, 11.454], [5.356, 6.507, 5.937], [5.516, 1.686, 9.253], [4.18, 5.397, 5.776], [1.628, 4.806, 5.704], [1.114, 8.47, 7.871], [0.948, 10.037, 12.842], [4.618, 2.534, 10.304], [8.049, 5.33, 6.148], [6.78, 2.412, 8.601], [0.216, 0.767, 14.97], [6.089, 2.103, 6.085], [2.906, 4.525, 8.0], [2.863, 2.68, 12.272], [0.042, 10.028, 6.072], [9.536, 3.552, 15.428], [4.332, 7.171, 12.143], [6.75, 5.894, 5.343], [2.841, 5.6, 9.236], [6.94, 6.94, 11.901], [1.043, 8.726, 6.278], [5.47, 8.007, 9.869], [2.514, 9.02, 5.719], [9.442, 9.755, 8.405], [0.751, 1.729, 9.534], [4.476, 9.098, 7.623], [2.29, 1.389, 9.848], [7.927, 3.803, 6.657], [9.859, 8.685, 14.825], [8.487, 1.21, 6.854], [0.23, 4.619, 10.372], [0.628, 3.301, 9.612], [0.017, 8.71, 9.028], [0.257, 4.431, 11.981], [3.513, 2.834, 6.063], [0.527, 9.787, 14.477], [9.412, 5.137, 15.098], [0.571, 7.324, 5.618], [4.574, 1.642, 6.436], [4.758, 7.742, 8.457], [3.321, 1.813, 11.002], [10.4, 1.104, 10.78], [6.154, 0.477, 10.149], [3.913, 0.325, 11.476], [0.358, 5.767, 6.057], [2.399, 5.69, 12.814], [5.779, 9.278, 12.187], [5.62, 6.753, 7.519], [9.351, 6.058, 8.583], [1.38, 5.707, 9.948], [9.248, 5.007, 9.804], [4.083, 9.208, 6.042], [3.806, 5.208, 10.505], [0.793, 5.73, 12.86], [9.804, 0.37, 7.276], [9.604, 7.438, 9.355], [4.896, 7.964, 5.318], [0.142, 5.61, 7.678], [4.504, 1.344, 8.041], [5.861, 1.405, 12.773], [10.616, 7.05, 12.328], [0.369, 1.413, 7.981], [4.37, 0.25, 5.618], [3.834, 5.58, 12.095], [9.456, 5.36, 5.322], [0.726, 9.237, 10.365], [3.315, 7.041, 8.623], [10.449, 10.129, 11.503], [5.583, 0.307, 11.652], [8.207, 6.273, 7.469], [3.06, 4.377, 6.377], [7.349, 2.369, 7.065], [4.642, 2.641, 13.858], [10.199, 5.624, 22.423], [6.702, 8.431, 22.478], [8.147, 10.579, 18.348], [1.452, 9.582, 22.047], [10.201, 0.374, 22.424], [8.449, 4.331, 22.052], [9.01, 9.643, 11.929], [1.451, 8.112, 20.657], [1.449, 5.588, 20.465], [3.199, 5.624, 22.419], [3.421, 9.716, 17.753], [8.814, 8.932, 17.584], [3.201, 1.748, 20.949], [1.888, 9.05, 15.015], [8.452, 9.581, 22.052], [6.697, 3.181, 22.479], [6.7, 1.745, 20.954], [1.45, 4.332, 22.047], [8.448, 2.86, 20.665], [3.361, 1.074, 14.226], [3.201, 6.998, 20.949], [8.402, 5.559, 18.268], [4.959, 0.337, 20.466], [6.457, 9.562, 18.235], [3.201, 8.434, 22.474], [4.956, 5.588, 20.467], [4.951, 4.332, 22.049], [1.526, 1.961, 16.919], [3.27, 6.931, 18.817], [1.601, 0.405, 18.324], [8.451, 8.111, 20.663], [3.241, 3.449, 15.222], [9.343, 6.086, 16.44], [8.45, 5.585, 20.469], [3.202, 8.078, 16.562], [10.237, 7.967, 16.797], [3.452, 2.857, 17.154], [4.953, 8.112, 20.661], [10.198, 1.746, 20.952], [4.493, 6.422, 16.527], [8.196, 5.739, 14.21], [6.895, 5.083, 16.826], [6.719, 6.545, 18.878], [8.45, 0.336, 20.469], [6.728, 2.896, 16.996], [6.7, 5.622, 22.426], [8.346, 3.586, 18.118], [4.429, 8.456, 15.062], [2.976, 4.487, 18.118], [1.449, 0.337, 20.465], [9.95, 2.628, 17.207], [10.204, 8.434, 22.475], [5.019, 10.792, 18.357], [4.954, 9.582, 22.05], [1.448, 2.861, 20.658], [1.479, 5.727, 18.366], [5.028, 1.539, 16.749], [6.656, 1.586, 18.857], [10.143, 6.817, 18.766], [6.702, 6.996, 20.953], [4.951, 2.862, 20.66], [10.2, 6.997, 20.951], [6.701, 0.372, 22.428], [3.202, 0.374, 22.418], [0.968, 9.314, 17.502], [3.198, 3.184, 22.473], [6.057, 3.358, 15.06], [4.935, 5.653, 18.295], [3.257, 1.575, 18.848], [10.201, 3.184, 22.476], [1.557, 6.841, 16.694], [0.38, 5.369, 14.385], [10.711, 4.265, 18.001], [4.778, 4.637, 13.021], [10.197, 1.224, 18.745], [5.962, 5.641, 14.909], [8.256, 1.406, 16.821], [5.186, 3.691, 18.002], [8.692, 7.745, 12.955], [3.465, 9.49, 13.495], [1.492, 2.402, 14.258]]}, "run_times": ["melt and quench of 2 cells with the learned potential PET-MAD, 64 runs (154 atoms): 1,886 to 5,614 s each on 4 vCPUs (AMD EPYC, Intel Xeon).", "r²SCAN relaxation in VASP, 127 runs (154 atoms): 874 to 3,984 s each on 16 vCPUs (AMD EPYC, Intel Xeon).", "HSE06 single point in VASP, 4 runs (154 atoms): 1,485 to 1,872 s each on 16 vCPUs (AMD EPYC, Intel Xeon)."]}